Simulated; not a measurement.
{"formula": "Ag7Zn2Ga3", "space_group": "P2/m", "property": "orbital make-up of the electronic states", "method": {"name": "r²SCAN, with Löwdin's projections of the states", "program": "our DFT code", "known_error": "In our tests on 61 crystals, our DFT code and VASP agreed within 0.05 eV on a centre and 1 point on a share nine times in ten, but another choice of orbitals often changes a share by 10 to 60% of itself, and typically moves a centre by 0.1 eV, or by 0.3 for an early metal's d and 0.7 for a metal's p."}, "notes": ["Our DFT code projects the states on free atoms' orbitals, made orthogonal by Löwdin's method, and our own script averages over energy, so counts and shares are approximate.", "A shell's centre is the mean energy of the middle 80% of its filled states, over all its element's atoms, and its marks are the means around their 10% and 90% points. Its count includes its share of the bonds, so a formally empty shell has one too.", "In our tests against measurement (in arXiv:1505.05245 and arXiv:2007.11150), r²SCAN put the d states of Zn and Cd 1.6 to 3.2 eV too high.", "Energies are from the Fermi level, and states are counted down to −12 eV, or −17 for Zn 3d, Ga 4s and Ga 4p. A shell may have gaps between its marks, so its centre is a mean and needn't be a level. Weight in a distant band can pull a mark far out, and the centre too.", "Densities of states are of both spins, and are converged to about 5%, except beside narrow peaks and in dips. Those at the Fermi level are averaged over about 0.1 eV, so beside a steep edge they take in its tail."], "caution": "Some of these results are doubtful; see the notes after them.", "structure": {"cell": {"a": 5.269, "b": 2.861, "c": 13.498, "beta": 95.13}, "sites": [["Ag", "1a", 0, 0, 0], ["Ag", "2m", 0.29, 0, 0.834], ["Ag", "2n", 0.2179, 0.5, 0.1763], ["Ag", "2n", 0.2464, 0.5, 0.4856], ["Zn", "2n", 0.0886, 0.5, 0.673], ["Ga", "1e", 0.5, 0.5, 0], ["Ga", "2m", 0.4579, 0, 0.3388]], "relaxed_in": "r²SCAN", "starting_structure": "a calculated one from the Alexandria database"}, "values": {"filled_shells": {"Ag 4d": {"electrons_per_atom": 9.8, "centre_eV": -5.19, "lower_mark_eV": -6.5, "upper_mark_eV": -3.9}, "Zn 3d": {"electrons_per_atom": 10.0, "centre_eV": -7.76, "lower_mark_eV": -8.0, "upper_mark_eV": -7.1}, "Ga 4s": {"electrons_per_atom": 1.4, "centre_eV": -6.33, "lower_mark_eV": -9.5, "upper_mark_eV": -1.4}, "Ga 4p": {"electrons_per_atom": 2.6, "centre_eV": -3.65, "lower_mark_eV": -7.6, "upper_mark_eV": -0.6}}, "states_at_the_fermi_level_per_eV_per_atom": 0.27, "mean_states_per_eV_per_atom_in_ranges_from_the_fermi_level": {"−1.5 to 0 eV": 0.28, "−0.3 to 0 eV": 0.28, "0 to 0.3 eV": 0.28, "0 to 1.5 eV": 0.28}, "shares_at_the_fermi_level_percent": {"Ga 4p": 40, "Ag 4d": 11, "Ga 4s": 9, "the rest": 40}, "states_at_the_fermi_level_per_eV_per_atom_of_its_element": {"Ag 4d": 0.049, "Zn 3d": 0.007, "Ga 4s": 0.097, "Ga 4p": 0.43}}, "ground_state": {"method": "r²SCAN", "program": "our DFT code", "energy_above_hull_meV_per_atom": 92, "magnetic_order": "none"}, "notes_on_the_results": {"notes": ["Within 1.5 eV of the Fermi level the density of states, per eV and atom and averaged over about 0.1 eV, is highest (0.31) at +1.10 eV. Within 1.5 eV of the Fermi level it is lowest (0.25) at +0.55 eV.", "The rest of the states lies in shells that aren't named, such as most elements' outer s, or in no orbital, as between the atoms. At the Fermi level it is so large that the named shells are a poor description. Most metals' empty p shells aren't projected on, so their neighbours' counts and shares take in part of that weight."]}, "run_times": {"this_property": ["Our DFT code, r²SCAN single point with density of states (12 atoms, 252 k-points, 1,495-point k-mesh for the density of states): 2.1 min on 16 vCPUs (Intel Xeon)."]}}